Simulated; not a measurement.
{"formula": "MnPd12Ag3", "space_group": "P4/mmm", "property": "electric field gradients and quadrupole couplings", "method": {"name": "r²SCAN", "program": "our DFT code", "known_error": "In our tests on 74 crystals, none a known magnet or with a U, 83 quadrupole couplings lay typically 10% from the measured ones, but small ones can be far off, and in four salts with nearly degenerate d orbitals Fe's Mössbauer splittings were mostly 1.6 to 3 times too large."}, "notes": ["The gradients are for atoms at rest. Vzz is the tensor's principal value of largest size. A coupling is the size of eQVzz/h, for the isotope's tabulated quadrupole moment Q (Stone, IAEA, INDC(NDS)-0833, 2021). A site's number counts its element's sites in the structure's order.", "The gradients are those of the magnetic state, whose order, uneven filling of the orbitals or slight distortion can give a site a gradient or an asymmetry that the structure's symmetry forbids. Where it makes a site's atoms differ, the largest is given. An NQR line leaves out the hyperfine field of that order, which would split it.", "The remaining notes are on the crystal's structure and ground state.", "r²SCAN can give a metal moments that are too large, or that the real one lacks, and can choose the wrong order."], "caution": "Some of these results are doubtful; see the notes after them.", "values": {"sites": {"Mn": {"Vzz_1e21_V_per_m2": -0.44, "asymmetry": 0.0, "Vzz_axis": "along c", "isotope": "55Mn", "quadrupole_coupling_size_MHz": 3.5, "highest_NQR_line_MHz": 1.05}, "Pd1": {"Vzz_1e21_V_per_m2": -1.85, "asymmetry": 0.0, "isotope": "105Pd", "quadrupole_coupling_size_MHz": 29.5, "highest_NQR_line_MHz": 8.86}, "Pd2": {"Vzz_1e21_V_per_m2": 2.49, "asymmetry": 0.0, "isotope": "105Pd", "quadrupole_coupling_size_MHz": 39.7, "highest_NQR_line_MHz": 11.9}, "Pd3": {"Vzz_1e21_V_per_m2": 1.8, "asymmetry": 0.0, "isotope": "105Pd", "quadrupole_coupling_size_MHz": 28.7, "highest_NQR_line_MHz": 8.61}, "Pd4": {"Vzz_1e21_V_per_m2": 0.77, "asymmetry": 0.83, "isotope": "105Pd", "quadrupole_coupling_size_MHz": 12.3, "highest_NQR_line_MHz": 3.36}, "Pd5": {"Vzz_1e21_V_per_m2": 2.11, "asymmetry": 0.29, "isotope": "105Pd", "quadrupole_coupling_size_MHz": 33.7, "highest_NQR_line_MHz": 9.95}, "Ag1": {"Vzz_1e21_V_per_m2": null}, "Ag2": {"Vzz_1e21_V_per_m2": 0.29, "asymmetry": 0.0}}}, "structure": {"cell": {"a": 3.941, "c": 15.759}, "sites": [["Mn", "1a", 0, 0, 0], ["Pd", "1c", 0.5, 0.5, 0], ["Pd", "1d", 0.5, 0.5, 0.5], ["Pd", "2h", 0.5, 0.5, 0.2475], ["Pd", "4i", 0, 0.5, 0.121], ["Pd", "4i", 0, 0.5, 0.3741], ["Ag", "1b", 0, 0, 0.5], ["Ag", "2g", 0, 0, 0.2481]], "relaxed_in": "r²SCAN", "starting_structure": "a calculated one from the Alexandria database"}, "ground_state": {"method": "r²SCAN", "program": "our DFT code", "energy_above_hull_meV_per_atom": 12, "magnetic_order": "ferromagnetic", "kind_of_order_is_decided_in_this_method": false}, "notes_on_the_results": {"notes": ["In 10²¹ V/m², Vzz comes out as +0.06 (asymmetry 0.00) at Ag1. That isn't given as a value, since it changes much with the k-points.", "By Löwdin's projections, Mn's d orbitals hold 5.42 electrons, and dxy + dx²−y² − (dxz + dyz)/2 − dz² is −0.01, with z along the axis of Vzz. These counts move charge from anions to cations, so they compare only between sites with like neighbours, and to about 0.03 electron. A positive imbalance makes Vzz more positive, but uneven p orbitals, which aren't counted, often outweigh it.", "The gradient at Pd1, Pd2, Pd3, Pd4 and Pd5 is what is left of large parts that cancel. In our repeats of gradients over 0.3 × 10²¹ V/m² that passed our other checks, our DFT code's and VASP's sizes differed by over a quarter at 3 of 36 sites of Pd and 12 of 55 of Pt.", "At Pd1, Pd2, Pd3, Pd4, Pd5 and Ag2, a coarser mesh of k-points may change the gradient by up to a quarter, or by 0.04 × 10²¹ V/m² where it is small.", "Where the asymmetry is near 1, Vzz's sign and axis say little.", "The remaining notes are on the crystal's structure and ground state.", "The magnetic order is undecided, since the lowest states are too close to rank with confidence."]}, "run_times": {"this_property": ["Our DFT code, r²SCAN single point with electric field gradients, 2 runs (16 atoms, spin-polarised): 1.9 min (392 k-points) and 2.3 min (768 k-points) on 16 vCPUs (Intel Xeon).", "Our DFT code, r²SCAN single point (16 atoms, 1,152 k-points, spin-polarised): 3.2 min on 16 vCPUs (Intel Xeon).", "Together these used 2.0 vCPU-hours."]}}